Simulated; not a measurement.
{"formula": "RbZnMnCl5", "space_group": "C2/c", "property": "Bader charges", "method": {"name": "r²SCAN+U+rVV10 (U = 1.7 eV on Mn), with Bader's analysis of the density", "program": "our DFT code", "known_error": "In our tests on over 100 crystals, our DFT code's and VASP's mean charges of an element differed by 0.01 e in the median, and by about 0.3 e at most, in perchlorates, where our DFT code's match a calculation with all the electrons."}, "notes": ["A Bader charge is not an oxidation state: in a salt it's usually smaller, and in an alloy it also counts how the atoms share the space.", "Our own script averages the atoms' charges, and gives any maximum of the density on a bond between two like atoms of a non-metal or metalloid to those atoms.", "The remaining notes are on the crystal's structure and ground state.", "In our tests on five chlorides and bromides, the gap in r²SCAN with a U was up to 1.5 eV too narrow.", "r²SCAN+U+rVV10 can choose the wrong magnetic order, or give one to a crystal that really has none."], "structure": {"cell": {"a": 8.632, "b": 11.567, "c": 9.094, "beta": 111.83}, "sites": [["Rb", "4e", 0, 0.3475, 0.25], ["Zn", "4e", 0, 0.6882, 0.25], ["Mn", "4a", 0, 0, 0], ["Cl", "4e", 0, 0.0713, 0.25], ["Cl", "8f", 0.111, 0.2027, 0.6074], ["Cl", "8f", 0.1907, 0.4232, 0.9395]], "relaxed_in": "r²SCAN+U+rVV10 (U = 1.7 eV on Mn)", "starting_structure": "a calculated one from the Alexandria database"}, "values": {"mean_charges_e": {"Rb": 0.87, "Zn": 1.18, "Mn": 1.47, "Cl": -0.71}, "mean_basin_volumes_Å3": {"Rb": 27.2, "Zn": 12.6, "Mn": 11.6, "Cl": 31.8}}, "ground_state": {"method": "r²SCAN+U+rVV10", "program": "our DFT code", "energy_above_hull_meV_per_atom": 15, "magnetic_order": "antiferromagnetic"}, "run_times": {"this_property": ["Our DFT code, r²SCAN+U+rVV10 single point with Bader charges (32 atoms, 48 k-points, spin-polarised): 89 s on 16 vCPUs (Intel Xeon)."]}}